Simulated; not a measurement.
{"material": "monolayer MoSSe (S side down) on TiN(100)", "family": "contacts to monolayer semiconductors", "design": {"channel": "S-down-MoSSe", "contact": "TiN", "face": null}, "system": "monolayer MoSSe (S side down) on TiN(100)", "channel": "MoSSe (S side down)", "contact": "TiN", "contact_structure": "rock salt", "contact_face": "(100)", "method": "One unstrained sheet on a slab of the contact, relaxed in r²SCAN+rVV10 by our DFT code, with 0.1 eV of Gaussian smearing, from a structure that the learned potential PET-MAD had chosen and relaxed. The free sheet's HSE06 band edges, with spin–orbit shifts from r²SCAN in VASP, are placed by the electrostatic potential at the sheet's innermost atoms. The values are the cells' weighted mean.", "check_against_measurements": {"summary": "Against published spectra of 18 monolayers on clean conductors (such as those of Bruix et al.), hole barriers were 0.20 eV off (root mean square, and 0.64 at worst), and the change from one channel to another 0.13 eV off, while three monolayer transistors' electron barriers (Xing et al. and Liu et al.) were 0.16 to 0.63 eV under the calculated ones. The change from one contact to another is much less sure: in those spectra it was 0.23 eV off, no better than predicting no change (0.20), and in devices, mostly of thicker flakes that were calculated as one sheet, it was 0.34 eV off against 0.42, a gain that rests on one laboratory's series, with only 5 of 14 large calculated changes measured at half their size or more. One more measured contact gave no result, as its relaxation didn't settle. A later comparison, with one spectrum each of MoSSe, WSSe, PtTe₂, phosphorene, arsenene and PbI₂ (such as that of Sakano et al.), was worse: their hole barriers were 0.38 eV off (0.73 for phosphorene), and a change of channel 0.41 eV, against 0.73 for predicting none. Beyond those, only the dichalcogenides of Mo and W, PtSe₂, InSe and GaSe were compared. The other properties, the metallic compounds and most of the other contacts weren't.", "properties": {"electron barrier": {"bar": "missed, with an error of 0.23 eV in a change of contact in spectra, against 0.20 for predicting no change, though it met the bar in devices and, over all the spectra, for a change of channel", "least_change_taken_as_resolved": "0.45 eV"}, "hole barrier": {"bar": "missed, with an error of 0.23 eV in a change of contact in spectra, against 0.20 for predicting no change, though it met the bar in devices and, over all the spectra, for a change of channel", "least_change_taken_as_resolved": "0.45 eV"}}, "failed": {"a barrier's change between two contacts, against spectra": "an error in a change of 0.23 eV, against a bar of 0.40 and 0.20 for predicting no change, though it beat that against devices"}}, "limits": "This is an ideal, clean and static contact to an undoped sheet, unlike a metal that is evaporated straight onto one. The free sheet's edges are moved rigidly, which leaves out the contact's screening of the gap and the mixing of their states. Barriers read from transistors can be far lower. Only pure Fe, Co and Ni have spin, and no charge density wave is looked for, though a contact's free top layer can relax into one. The sheet can shift one thin slab's work function by up to about 0.3 eV.", "notes": ["its edges are moved with the potential at its middle, so once carriers enter a band that lies on one side, the barriers can be off by about 0.3 eV"], "caution": "Some of these results are doubtful; see the notes after them.", "definitions": "The electron barrier is the sheet's conduction edge less the Fermi level, and the hole barrier the Fermi level less its valence edge. The spacing is between the two facing planes of atoms. The work of separation parts the two without letting either relax.", "free_sheet": {"structure": "Janus 2H", "lattice_A": [3.237, 3.237], "ionisation_energy_eV": 6.376, "electron_affinity_eV": 4.429}, "values": {"electron_barrier_eV": 0.135, "hole_barrier_eV": 1.812, "work_function_of_slab_underside_eV": 2.868, "vacuum_level_change_on_adding_sheet_eV": 0.975, "rigid_work_of_separation_J_per_m2": 0.789, "spacing_between_outer_planes_A": 2.891}, "cells": [{"contact_thickness": "5 planes", "contact_strains": [0.0434, -0.0257], "area_A2": 108.87, "weight": 0.5, "values": {"electron_barrier_eV": 0.138, "hole_barrier_eV": 1.809, "work_function_of_slab_underside_eV": 2.858, "vacuum_level_change_on_adding_sheet_eV": 0.986, "rigid_work_of_separation_J_per_m2": 0.802, "spacing_between_outer_planes_A": 2.879}, "largest_force_eV_per_A": 0.019, "structure_from_learned_potential": {"cell_A": [[-9.71, 0.0, 0.0], [3.237, -11.212, 0.0], [0.0, 0.0, 28.732]], "symbols": ["Mo", "S", "Se", "Mo", "S", "Se", "Mo", "S", "Se", "Mo", "S", "Se", "Mo", "S", "Se", "Mo", "S", "Se", "Mo", "S", "Se", "Mo", "S", "Se", "Mo", "S", "Se", "Mo", "S", "Se", "Mo", "S", "Se", "Mo", "S", "Se", "Ti", "Ti", "Ti", "Ti", "Ti", "Ti", "Ti", "Ti", "Ti", "Ti", "Ti", "Ti", "N", "N", "N", "N", "N", "N", "N", "N", "N", "N", "N", "N", "Ti", "Ti", "Ti", "Ti", "Ti", "Ti", "Ti", "Ti", "Ti", "Ti", "Ti", "Ti", "N", "N", "N", "N", "N", "N", "N", "N", "N", "N", "N", "N", "Ti", "Ti", "Ti", "Ti", "Ti", "Ti", "Ti", "Ti", "Ti", "Ti", "Ti", "Ti", "N", "N", "N", "N", "N", "N", "N", "N", "N", "N", "N", "N", "Ti", "Ti", "Ti", "Ti", "Ti", "Ti", "Ti", "Ti", "Ti", "Ti", "Ti", "Ti", "N", "N", "N", "N", "N", "N", "N", "N", "N", "N", "N", "N", "Ti", "Ti", "Ti", "Ti", "Ti", "Ti", "Ti", "Ti", "Ti", "Ti", "Ti", "Ti", "N", "N", "N", "N", "N", "N", "N", "N", "N", "N", "N", "N"], "positions_A": [[-11.403, -19.096, 19.982], [-11.361, -17.21, 18.458], [-11.371, -17.23, 21.658], [-12.984, -16.282, 19.981], [-12.958, -14.375, 18.51], [-12.987, -14.445, 21.71], [-14.6, -13.48, 20.034], [-14.632, -11.607, 18.529], [-14.639, -11.613, 21.723], [-8.156, -19.122, 19.964], [-8.119, -17.258, 18.424], [-8.117, -17.247, 21.638], [-9.736, -16.311, 19.974], [-9.718, -14.427, 18.5], [-9.724, -14.462, 21.697], [-11.356, -13.502, 20.051], [-11.395, -11.653, 18.541], [-11.382, -11.626, 21.732], [-13.014, -10.693, 20.048], [-13.035, -8.859, 18.485], [-13.015, -8.797, 21.682], [-4.934, -19.093, 19.948], [-4.881, -17.197, 18.415], [-4.906, -17.232, 21.635], [-6.506, -16.292, 19.948], [-6.48, -14.39, 18.471], [-6.505, -14.456, 21.685], [-8.116, -13.497, 20.017], [-8.161, -11.642, 18.504], [-8.146, -11.63, 21.712], [-9.772, -10.706, 20.029], [-9.8, -8.881, 18.445], [-9.771, -8.807, 21.663], [-6.55, -10.68, 20.022], [-6.562, -8.822, 18.454], [-6.559, -8.79, 21.664], [-5.939, -1.88, 15.405], [-2.959, -0.921, 15.404], [0.006, -0.01, 15.404], [-5.132, -4.687, 15.405], [-2.176, -3.729, 15.412], [0.786, -2.823, 15.418], [-4.308, -7.474, 15.405], [-1.358, -6.521, 15.431], [1.611, -5.628, 15.435], [-3.496, -10.271, 15.406], [-0.52, -9.319, 15.424], [2.448, -8.421, 15.417], [-5.374, -9.352, 15.486], [-2.408, -8.396, 15.501], [0.549, -7.472, 15.512], [-7.812, -0.946, 15.481], [-1.61, -11.199, 15.482], [1.362, -10.272, 15.492], [-7.024, -3.751, 15.486], [-4.061, -2.795, 15.482], [-1.082, -1.869, 15.504], [-6.203, -6.55, 15.49], [-3.241, -5.598, 15.503], [-0.274, -4.675, 15.51], [-7.822, -0.934, 13.383], [-4.855, 0.0, 13.383], [1.349, -10.278, 13.383], [-7.013, -3.737, 13.383], [-4.046, -2.803, 13.383], [-1.079, -1.869, 13.383], [-6.204, -6.54, 13.383], [-3.237, -5.606, 13.383], [-0.27, -4.672, 13.383], [-5.394, -9.343, 13.383], [-2.428, -8.409, 13.383], [0.539, -7.475, 13.383], [2.428, -8.409, 13.392], [-4.316, -7.475, 13.392], [-1.349, -6.54, 13.392], [3.237, -11.212, 13.392], [-3.506, -10.278, 13.392], [-0.539, -9.343, 13.392], [0.809, -2.803, 13.392], [-5.934, -1.869, 13.392], [-2.967, -0.934, 13.392], [1.618, -5.606, 13.392], [-5.125, -4.672, 13.392], [-2.158, -3.737, 13.392], [3.237, -11.212, 11.272], [-3.506, -10.278, 11.272], [-0.539, -9.343, 11.272], [0.809, -2.803, 11.272], [-5.934, -1.869, 11.272], [-2.967, -0.934, 11.272], [1.618, -5.606, 11.272], [-5.125, -4.672, 11.272], [-2.158, -3.737, 11.272], [2.428, -8.409, 11.272], [-4.316, -7.475, 11.272], [-1.349, -6.54, 11.272], [0.539, -7.475, 11.269], [-6.204, -6.54, 11.269], [-3.237, -5.606, 11.269], [1.349, -10.278, 11.269], [-5.394, -9.343, 11.269], [-2.428, -8.409, 11.269], [-1.079, -1.869, 11.269], [-7.822, -0.934, 11.269], [-1.618, -11.212, 11.269], [-0.27, -4.672, 11.269], [-7.013, -3.737, 11.269], [-4.046, -2.803, 11.269], [1.349, -10.278, 9.166], [-5.394, -9.343, 9.166], [-2.428, -8.409, 9.166], [-1.079, -1.869, 9.166], [-7.822, -0.934, 9.166], [-1.618, -11.212, 9.166], [-0.27, -4.672, 9.166], [-7.013, -3.737, 9.166], [-4.046, -2.803, 9.166], [0.539, -7.475, 9.166], [-6.204, -6.54, 9.166], [-3.237, -5.606, 9.166], [-1.349, -6.54, 9.155], [1.618, -5.606, 9.155], [-5.125, -4.672, 9.155], [-0.539, -9.343, 9.155], [2.428, -8.409, 9.155], [-4.316, -7.475, 9.155], [-2.967, -0.934, 9.155], [3.237, -11.212, 9.155], [-3.506, -10.278, 9.155], [-2.158, -3.737, 9.155], [0.809, -2.803, 9.155], [-5.934, -1.869, 9.155], [-0.539, -9.343, 7.173], [2.428, -8.409, 7.173], [-4.316, -7.475, 7.173], [-2.967, -0.934, 7.173], [0.0, 0.0, 7.173], [-3.506, -10.278, 7.173], [-2.158, -3.737, 7.173], [0.809, -2.803, 7.173], [-5.934, -1.869, 7.173], [-1.349, -6.54, 7.173], [1.618, -5.606, 7.173], [-5.125, -4.672, 7.173], [-3.237, -5.606, 7.0], [-0.27, -4.672, 7.0], [-7.013, -3.737, 7.0], [-2.428, -8.409, 7.0], [0.539, -7.475, 7.0], [-6.204, -6.54, 7.0], [-1.618, -11.212, 7.0], [1.349, -10.278, 7.0], [-5.394, -9.343, 7.0], [-4.046, -2.803, 7.0], [-1.079, -1.869, 7.0], [-7.822, -0.934, 7.0]]}, "structure_after_dft": {"cell_A": [[-9.71, 0.0, 0.0], [3.237, -11.212, 0.0], [0.0, 0.0, 28.732]], "symbols": ["Mo", "S", "Se", "Mo", "S", "Se", "Mo", "S", "Se", "Mo", "S", "Se", "Mo", "S", "Se", "Mo", "S", "Se", "Mo", "S", "Se", "Mo", "S", "Se", "Mo", "S", "Se", "Mo", "S", "Se", "Mo", "S", "Se", "Mo", "S", "Se", "Ti", "Ti", "Ti", "Ti", "Ti", "Ti", "Ti", "Ti", "Ti", "Ti", "Ti", "Ti", "N", "N", "N", "N", "N", "N", "N", "N", "N", "N", "N", "N", "Ti", "Ti", "Ti", "Ti", "Ti", "Ti", "Ti", "Ti", "Ti", "Ti", "Ti", "Ti", "N", "N", "N", "N", "N", "N", "N", "N", "N", "N", "N", "N", "Ti", "Ti", "Ti", "Ti", "Ti", "Ti", "Ti", "Ti", "Ti", "Ti", "Ti", "Ti", "N", "N", "N", "N", "N", "N", "N", "N", "N", "N", "N", "N", "Ti", "Ti", "Ti", "Ti", "Ti", "Ti", "Ti", "Ti", "Ti", "Ti", "Ti", "Ti", "N", "N", "N", "N", "N", "N", "N", "N", "N", "N", "N", "N", "Ti", "Ti", "Ti", "Ti", "Ti", "Ti", "Ti", "Ti", "Ti", "Ti", "Ti", "Ti", "N", "N", "N", "N", "N", "N", "N", "N", "N", "N", "N", "N"], "positions_A": [[-11.408, -19.094, 19.843], [-11.349, -17.192, 18.334], [-11.366, -17.226, 21.536], [-12.974, -16.26, 19.849], [-12.938, -14.345, 18.398], [-12.967, -14.44, 21.609], [-14.584, -13.467, 19.925], [-14.627, -11.597, 18.424], [-14.641, -11.598, 21.624], [-8.149, -19.128, 19.854], [-8.108, -17.268, 18.307], [-8.107, -17.243, 21.534], [-9.716, -16.3, 19.858], [-9.686, -14.424, 18.383], [-9.7, -14.466, 21.607], [-11.327, -13.502, 19.943], [-11.383, -11.655, 18.445], [-11.369, -11.627, 21.642], [-13.005, -10.695, 19.942], [-13.029, -8.874, 18.373], [-13.022, -8.788, 21.574], [-4.953, -19.089, 19.82], [-4.884, -17.177, 18.289], [-4.898, -17.218, 21.515], [-6.499, -16.274, 19.828], [-6.452, -14.369, 18.351], [-6.485, -14.45, 21.588], [-8.098, -13.496, 19.91], [-8.167, -11.643, 18.391], [-8.133, -11.623, 21.611], [-9.767, -10.697, 19.922], [-9.816, -8.893, 18.317], [-9.769, -8.8, 21.567], [-6.551, -10.664, 19.898], [-6.584, -8.809, 18.318], [-6.566, -8.771, 21.543], [-5.95, -1.889, 15.439], [-2.958, -0.908, 15.437], [0.015, -0.02, 15.432], [-5.132, -4.697, 15.437], [-2.194, -3.712, 15.445], [0.77, -2.837, 15.462], [-4.309, -7.471, 15.431], [-1.368, -6.497, 15.477], [1.614, -5.642, 15.482], [-3.488, -10.261, 15.435], [-0.509, -9.298, 15.474], [2.467, -8.436, 15.464], [-5.366, -9.355, 15.517], [-2.409, -8.391, 15.507], [0.548, -7.471, 15.522], [-7.814, -0.952, 15.503], [-1.614, -11.196, 15.498], [1.361, -10.272, 15.521], [-7.028, -3.758, 15.504], [-4.073, -2.793, 15.505], [-1.089, -1.87, 15.52], [-6.203, -6.556, 15.517], [-3.247, -5.594, 15.516], [-0.282, -4.674, 15.522], [-7.822, -0.934, 13.423], [-4.855, 0.0, 13.423], [1.349, -10.278, 13.423], [-7.013, -3.737, 13.423], [-4.046, -2.803, 13.423], [-1.079, -1.869, 13.423], [-6.204, -6.54, 13.423], [-3.237, -5.606, 13.423], [-0.27, -4.672, 13.423], [-5.394, -9.343, 13.423], [-2.428, -8.409, 13.423], [0.539, -7.475, 13.423], [2.428, -8.409, 13.427], [-4.316, -7.475, 13.427], [-1.349, -6.54, 13.427], [3.237, -11.212, 13.427], [-3.506, -10.278, 13.427], [-0.539, -9.343, 13.427], [0.809, -2.803, 13.427], [-5.934, -1.869, 13.427], [-2.967, -0.934, 13.427], [1.618, -5.606, 13.427], [-5.125, -4.672, 13.427], [-2.158, -3.737, 13.427], [3.237, -11.212, 11.304], [-3.506, -10.278, 11.304], [-0.539, -9.343, 11.304], [0.809, -2.803, 11.304], [-5.934, -1.869, 11.304], [-2.967, -0.934, 11.304], [1.618, -5.606, 11.304], [-5.125, -4.672, 11.304], [-2.158, -3.737, 11.304], [2.428, -8.409, 11.304], [-4.316, -7.475, 11.304], [-1.349, -6.54, 11.304], [0.539, -7.475, 11.31], [-6.204, -6.54, 11.31], [-3.237, -5.606, 11.31], [1.349, -10.278, 11.31], [-5.394, -9.343, 11.31], [-2.428, -8.409, 11.31], [-1.079, -1.869, 11.31], [-7.822, -0.934, 11.31], [-1.618, -11.212, 11.31], [-0.27, -4.672, 11.31], [-7.013, -3.737, 11.31], [-4.046, -2.803, 11.31], [1.349, -10.278, 9.205], [-5.394, -9.343, 9.205], [-2.428, -8.409, 9.205], [-1.079, -1.869, 9.205], [-7.822, -0.934, 9.205], [-1.618, -11.212, 9.205], [-0.27, -4.672, 9.205], [-7.013, -3.737, 9.205], [-4.046, -2.803, 9.205], [0.539, -7.475, 9.205], [-6.204, -6.54, 9.205], [-3.237, -5.606, 9.205], [-1.349, -6.54, 9.199], [1.618, -5.606, 9.199], [-5.125, -4.672, 9.199], [-0.539, -9.343, 9.199], [2.428, -8.409, 9.199], [-4.316, -7.475, 9.199], [-2.967, -0.934, 9.199], [3.237, -11.212, 9.199], [-3.506, -10.278, 9.199], [-2.158, -3.737, 9.199], [0.809, -2.803, 9.199], [-5.934, -1.869, 9.199], [-0.539, -9.343, 7.21], [2.428, -8.409, 7.21], [-4.316, -7.475, 7.21], [-2.967, -0.934, 7.21], [0.0, 0.0, 7.21], [-3.506, -10.278, 7.21], [-2.158, -3.737, 7.21], [0.809, -2.803, 7.21], [-5.934, -1.869, 7.21], [-1.349, -6.54, 7.21], [1.618, -5.606, 7.21], [-5.125, -4.672, 7.21], [-3.237, -5.606, 7.051], [-0.27, -4.672, 7.051], [-7.013, -3.737, 7.051], [-2.428, -8.409, 7.051], [0.539, -7.475, 7.051], [-6.204, -6.54, 7.051], [-1.618, -11.212, 7.051], [1.349, -10.278, 7.051], [-5.394, -9.343, 7.051], [-4.046, -2.803, 7.051], [-1.079, -1.869, 7.051], [-7.822, -0.934, 7.051]]}}, {"contact_thickness": "6 planes", "contact_strains": [0.0434, -0.0257], "area_A2": 108.87, "weight": 0.5, "values": {"electron_barrier_eV": 0.133, "hole_barrier_eV": 1.814, "work_function_of_slab_underside_eV": 2.878, "vacuum_level_change_on_adding_sheet_eV": 0.964, "rigid_work_of_separation_J_per_m2": 0.776, "spacing_between_outer_planes_A": 2.904}, "largest_force_eV_per_A": 0.015, "structure_from_learned_potential": {"cell_A": [[-9.71, 0.0, 0.0], [3.237, -11.212, 0.0], [0.0, 0.0, 30.854]], "symbols": ["Mo", "S", "Se", "Mo", "S", "Se", "Mo", "S", "Se", "Mo", "S", "Se", "Mo", "S", "Se", "Mo", "S", "Se", "Mo", "S", "Se", "Mo", "S", "Se", "Mo", "S", "Se", "Mo", "S", "Se", "Mo", "S", "Se", "Mo", "S", "Se", "Ti", "Ti", "Ti", "Ti", "Ti", "Ti", "Ti", "Ti", "Ti", "Ti", "Ti", "Ti", "N", "N", "N", "N", "N", "N", "N", "N", "N", "N", "N", "N", "Ti", "Ti", "Ti", "Ti", "Ti", "Ti", "Ti", "Ti", "Ti", "Ti", "Ti", "Ti", "N", "N", "N", "N", "N", "N", "N", "N", "N", "N", "N", "N", "Ti", "Ti", "Ti", "Ti", "Ti", "Ti", "Ti", "Ti", "Ti", "Ti", "Ti", "Ti", "N", "N", "N", "N", "N", "N", "N", "N", "N", "N", "N", "N", "Ti", "Ti", "Ti", "Ti", "Ti", "Ti", "Ti", "Ti", "Ti", "Ti", "Ti", "Ti", "N", "N", "N", "N", "N", "N", "N", "N", "N", "N", "N", "N", "Ti", "Ti", "Ti", "Ti", "Ti", "Ti", "Ti", "Ti", "Ti", "Ti", "Ti", "Ti", "N", "N", "N", "N", "N", "N", "N", "N", "N", "N", "N", "N", "Ti", "Ti", "Ti", "Ti", "Ti", "Ti", "Ti", "Ti", "Ti", "Ti", "Ti", "Ti", "N", "N", "N", "N", "N", "N", "N", "N", "N", "N", "N", "N"], "positions_A": [[-10.19, -11.613, 22.092], [-10.147, -9.726, 20.542], [-10.166, -9.742, 23.762], [-11.767, -8.811, 22.066], [-11.728, -6.906, 20.58], [-11.758, -6.971, 23.797], [-13.366, -6.015, 22.126], [-13.403, -4.148, 20.628], [-13.395, -4.156, 23.836], [-6.95, -11.618, 22.119], [-6.916, -9.743, 20.581], [-6.919, -9.743, 23.782], [-8.533, -8.803, 22.1], [-8.498, -6.896, 20.621], [-8.526, -6.962, 23.821], [-10.139, -5.999, 22.148], [-10.166, -4.117, 20.654], [-10.176, -4.14, 23.848], [-11.797, -3.198, 22.155], [-11.821, -1.341, 20.596], [-11.812, -1.312, 23.805], [-3.704, -11.64, 22.102], [-3.674, -9.788, 20.546], [-3.668, -9.758, 23.763], [-5.285, -8.833, 22.09], [-5.257, -6.949, 20.604], [-5.266, -6.981, 23.806], [-6.893, -6.022, 22.16], [-6.925, -4.164, 20.663], [-6.918, -4.155, 23.854], [-8.551, -3.213, 22.178], [-8.581, -1.379, 20.622], [-8.56, -1.319, 23.818], [-5.309, -3.222, 22.16], [-5.346, -1.395, 20.585], [-5.318, -1.327, 23.803], [-5.913, -1.846, 17.537], [-2.945, -0.945, 17.532], [0.01, 0.004, 17.524], [-5.122, -4.66, 17.522], [-2.157, -3.749, 17.523], [0.818, -2.799, 17.523], [-4.336, -7.464, 17.534], [-1.373, -6.562, 17.54], [1.612, -5.62, 17.524], [-3.51, -10.256, 17.549], [-0.539, -9.363, 17.551], [2.422, -8.423, 17.524], [-5.394, -9.334, 17.626], [-2.429, -8.411, 17.633], [0.528, -7.488, 17.608], [-7.801, -0.921, 17.616], [-1.608, -11.207, 17.621], [1.354, -10.287, 17.612], [-7.009, -3.725, 17.602], [-4.034, -2.797, 17.614], [-1.057, -1.876, 17.606], [-6.22, -6.532, 17.608], [-3.241, -5.607, 17.628], [-0.265, -4.684, 17.602], [-7.822, -0.934, 15.499], [-4.855, 0.0, 15.499], [1.349, -10.278, 15.499], [-7.013, -3.737, 15.499], [-4.046, -2.803, 15.499], [-1.079, -1.869, 15.499], [-6.204, -6.54, 15.499], [-3.237, -5.606, 15.499], [-0.27, -4.672, 15.499], [-5.394, -9.343, 15.499], [-2.428, -8.409, 15.499], [0.539, -7.475, 15.499], [2.428, -8.409, 15.517], [-4.316, -7.475, 15.517], [-1.349, -6.54, 15.517], [3.237, -11.212, 15.517], [-3.506, -10.278, 15.517], [-0.539, -9.343, 15.517], [0.809, -2.803, 15.517], [-5.934, -1.869, 15.517], [-2.967, -0.934, 15.517], [1.618, -5.606, 15.517], [-5.125, -4.672, 15.517], [-2.158, -3.737, 15.517], [3.237, -11.212, 13.416], [-3.506, -10.278, 13.416], [-0.539, -9.343, 13.416], [0.809, -2.803, 13.416], [-5.934, -1.869, 13.416], [-2.967, -0.934, 13.416], [1.618, -5.606, 13.416], [-5.125, -4.672, 13.416], [-2.158, -3.737, 13.416], [2.428, -8.409, 13.416], [-4.316, -7.475, 13.416], [-1.349, -6.54, 13.416], [0.539, -7.475, 13.368], [-6.204, -6.54, 13.368], [-3.237, -5.606, 13.368], [1.349, -10.278, 13.368], [-5.394, -9.343, 13.368], [-2.428, -8.409, 13.368], [-1.079, -1.869, 13.368], [-7.822, -0.934, 13.368], [-1.618, -11.212, 13.368], [-0.27, -4.672, 13.368], [-7.013, -3.737, 13.368], [-4.046, -2.803, 13.368], [1.349, -10.278, 11.25], [-5.394, -9.343, 11.25], [-2.428, -8.409, 11.25], [-1.079, -1.869, 11.25], [-7.822, -0.934, 11.25], [-1.618, -11.212, 11.25], [-0.27, -4.672, 11.25], [-7.013, -3.737, 11.25], [-4.046, -2.803, 11.25], [0.539, -7.475, 11.25], [-6.204, -6.54, 11.25], [-3.237, -5.606, 11.25], [-1.349, -6.54, 11.291], [1.618, -5.606, 11.291], [-5.125, -4.672, 11.291], [-0.539, -9.343, 11.291], [2.428, -8.409, 11.291], [-4.316, -7.475, 11.291], [-2.967, -0.934, 11.291], [3.237, -11.212, 11.291], [-3.506, -10.278, 11.291], [-2.158, -3.737, 11.291], [0.809, -2.803, 11.291], [-5.934, -1.869, 11.291], [-0.539, -9.343, 9.169], [2.428, -8.409, 9.169], [-4.316, -7.475, 9.169], [-2.967, -0.934, 9.169], [0.0, 0.0, 9.169], [-3.506, -10.278, 9.169], [-2.158, -3.737, 9.169], [0.809, -2.803, 9.169], [-5.934, -1.869, 9.169], [-1.349, -6.54, 9.169], [1.618, -5.606, 9.169], [-5.125, -4.672, 9.169], [-3.237, -5.606, 9.152], [-0.27, -4.672, 9.152], [-7.013, -3.737, 9.152], [-2.428, -8.409, 9.152], [0.539, -7.475, 9.152], [-6.204, -6.54, 9.152], [-1.618, -11.212, 9.152], [1.349, -10.278, 9.152], [-5.394, -9.343, 9.152], [-4.046, -2.803, 9.152], [-1.079, -1.869, 9.152], [-7.822, -0.934, 9.152], [-2.428, -8.409, 7.174], [0.539, -7.475, 7.174], [-6.204, -6.54, 7.174], [-1.618, -11.212, 7.174], [1.349, -10.278, 7.174], [-5.394, -9.343, 7.174], [-4.046, -2.803, 7.174], [-1.079, -1.869, 7.174], [-7.822, -0.934, 7.174], [-3.237, -5.606, 7.174], [-0.27, -4.672, 7.174], [-7.013, -3.737, 7.174], [-5.125, -4.672, 7.0], [-2.158, -3.737, 7.0], [0.809, -2.803, 7.0], [-4.316, -7.475, 7.0], [-1.349, -6.54, 7.0], [1.618, -5.606, 7.0], [-3.506, -10.278, 7.0], [-0.539, -9.343, 7.0], [2.428, -8.409, 7.0], [-5.934, -1.869, 7.0], [-2.967, -0.934, 7.0], [3.237, -11.212, 7.0]]}, "structure_after_dft": {"cell_A": [[-9.71, 0.0, 0.0], [3.237, -11.212, 0.0], [0.0, 0.0, 30.854]], "symbols": ["Mo", "S", "Se", "Mo", "S", "Se", "Mo", "S", "Se", "Mo", "S", "Se", "Mo", "S", "Se", "Mo", "S", "Se", "Mo", "S", "Se", "Mo", "S", "Se", "Mo", "S", "Se", "Mo", "S", "Se", "Mo", "S", "Se", "Mo", "S", "Se", "Ti", "Ti", "Ti", "Ti", "Ti", "Ti", "Ti", "Ti", "Ti", "Ti", "Ti", "Ti", "N", "N", "N", "N", "N", "N", "N", "N", "N", "N", "N", "N", "Ti", "Ti", "Ti", "Ti", "Ti", "Ti", "Ti", "Ti", "Ti", "Ti", "Ti", "Ti", "N", "N", "N", "N", "N", "N", "N", "N", "N", "N", "N", "N", "Ti", "Ti", "Ti", "Ti", "Ti", "Ti", "Ti", "Ti", "Ti", "Ti", "Ti", "Ti", "N", "N", "N", "N", "N", "N", "N", "N", "N", "N", "N", "N", "Ti", "Ti", "Ti", "Ti", "Ti", "Ti", "Ti", "Ti", "Ti", "Ti", "Ti", "Ti", "N", "N", "N", "N", "N", "N", "N", "N", "N", "N", "N", "N", "Ti", "Ti", "Ti", "Ti", "Ti", "Ti", "Ti", "Ti", "Ti", "Ti", "Ti", "Ti", "N", "N", "N", "N", "N", "N", "N", "N", "N", "N", "N", "N", "Ti", "Ti", "Ti", "Ti", "Ti", "Ti", "Ti", "Ti", "Ti", "Ti", "Ti", "Ti", "N", "N", "N", "N", "N", "N", "N", "N", "N", "N", "N", "N"], "positions_A": [[-10.206, -11.605, 21.946], [-10.153, -9.706, 20.401], [-10.159, -9.728, 23.628], [-11.764, -8.794, 21.935], [-11.71, -6.886, 20.452], [-11.742, -6.965, 23.688], [-13.352, -6.01, 22.011], [-13.399, -4.145, 20.507], [-13.381, -4.147, 23.727], [-6.954, -11.615, 21.973], [-6.906, -9.73, 20.447], [-6.918, -9.736, 23.649], [-8.528, -8.782, 21.954], [-8.482, -6.865, 20.496], [-8.512, -6.958, 23.708], [-10.126, -5.983, 22.027], [-10.155, -4.105, 20.542], [-10.173, -4.127, 23.743], [-11.792, -3.182, 22.025], [-11.835, -1.332, 20.452], [-11.82, -1.29, 23.674], [-3.699, -11.641, 21.978], [-3.669, -9.79, 20.418], [-3.659, -9.752, 23.647], [-5.27, -8.819, 21.964], [-5.233, -6.943, 20.48], [-5.247, -6.981, 23.706], [-6.87, -6.017, 22.043], [-6.913, -4.162, 20.556], [-6.902, -4.153, 23.756], [-8.539, -3.213, 22.065], [-8.575, -1.392, 20.501], [-8.564, -1.308, 23.702], [-5.303, -3.213, 22.04], [-5.362, -1.404, 20.446], [-5.315, -1.317, 23.689], [-5.905, -1.83, 17.55], [-2.93, -0.957, 17.541], [0.01, 0.007, 17.519], [-5.127, -4.651, 17.52], [-2.155, -3.758, 17.519], [0.823, -2.793, 17.521], [-4.348, -7.449, 17.536], [-1.382, -6.571, 17.551], [1.601, -5.627, 17.526], [-3.516, -10.238, 17.56], [-0.534, -9.373, 17.563], [2.425, -8.426, 17.523], [-5.398, -9.331, 17.608], [-2.435, -8.41, 17.614], [0.524, -7.495, 17.601], [-7.804, -0.917, 17.6], [-1.608, -11.208, 17.613], [1.353, -10.292, 17.611], [-7.015, -3.723, 17.594], [-4.038, -2.798, 17.613], [-1.053, -1.88, 17.608], [-6.23, -6.531, 17.601], [-3.248, -5.607, 17.613], [-0.267, -4.69, 17.598], [-7.822, -0.934, 15.503], [-4.855, 0.0, 15.503], [1.349, -10.278, 15.503], [-7.013, -3.737, 15.503], [-4.046, -2.803, 15.503], [-1.079, -1.869, 15.503], [-6.204, -6.54, 15.503], [-3.237, -5.606, 15.503], [-0.27, -4.672, 15.503], [-5.394, -9.343, 15.503], [-2.428, -8.409, 15.503], [0.539, -7.475, 15.503], [2.428, -8.409, 15.539], [-4.316, -7.475, 15.539], [-1.349, -6.54, 15.539], [3.237, -11.212, 15.539], [-3.506, -10.278, 15.539], [-0.539, -9.343, 15.539], [0.809, -2.803, 15.539], [-5.934, -1.869, 15.539], [-2.967, -0.934, 15.539], [1.618, -5.606, 15.539], [-5.125, -4.672, 15.539], [-2.158, -3.737, 15.539], [3.237, -11.212, 13.436], [-3.506, -10.278, 13.436], [-0.539, -9.343, 13.436], [0.809, -2.803, 13.436], [-5.934, -1.869, 13.436], [-2.967, -0.934, 13.436], [1.618, -5.606, 13.436], [-5.125, -4.672, 13.436], [-2.158, -3.737, 13.436], [2.428, -8.409, 13.436], [-4.316, -7.475, 13.436], [-1.349, -6.54, 13.436], [0.539, -7.475, 13.388], [-6.204, -6.54, 13.388], [-3.237, -5.606, 13.388], [1.349, -10.278, 13.388], [-5.394, -9.343, 13.388], [-2.428, -8.409, 13.388], [-1.079, -1.869, 13.388], [-7.822, -0.934, 13.388], [-1.618, -11.212, 13.388], [-0.27, -4.672, 13.388], [-7.013, -3.737, 13.388], [-4.046, -2.803, 13.388], [1.349, -10.278, 11.281], [-5.394, -9.343, 11.281], [-2.428, -8.409, 11.281], [-1.079, -1.869, 11.281], [-7.822, -0.934, 11.281], [-1.618, -11.212, 11.281], [-0.27, -4.672, 11.281], [-7.013, -3.737, 11.281], [-4.046, -2.803, 11.281], [0.539, -7.475, 11.281], [-6.204, -6.54, 11.281], [-3.237, -5.606, 11.281], [-1.349, -6.54, 11.33], [1.618, -5.606, 11.33], [-5.125, -4.672, 11.33], [-0.539, -9.343, 11.33], [2.428, -8.409, 11.33], [-4.316, -7.475, 11.33], [-2.967, -0.934, 11.33], [3.237, -11.212, 11.33], [-3.506, -10.278, 11.33], [-2.158, -3.737, 11.33], [0.809, -2.803, 11.33], [-5.934, -1.869, 11.33], [-0.539, -9.343, 9.223], [2.428, -8.409, 9.223], [-4.316, -7.475, 9.223], [-2.967, -0.934, 9.223], [0.0, 0.0, 9.223], [-3.506, -10.278, 9.223], [-2.158, -3.737, 9.223], [0.809, -2.803, 9.223], [-5.934, -1.869, 9.223], [-1.349, -6.54, 9.223], [1.618, -5.606, 9.223], [-5.125, -4.672, 9.223], [-3.237, -5.606, 9.187], [-0.27, -4.672, 9.187], [-7.013, -3.737, 9.187], [-2.428, -8.409, 9.187], [0.539, -7.475, 9.187], [-6.204, -6.54, 9.187], [-1.618, -11.212, 9.187], [1.349, -10.278, 9.187], [-5.394, -9.343, 9.187], [-4.046, -2.803, 9.187], [-1.079, -1.869, 9.187], [-7.822, -0.934, 9.187], [-2.428, -8.409, 7.22], [0.539, -7.475, 7.22], [-6.204, -6.54, 7.22], [-1.618, -11.212, 7.22], [1.349, -10.278, 7.22], [-5.394, -9.343, 7.22], [-4.046, -2.803, 7.22], [-1.079, -1.869, 7.22], [-7.822, -0.934, 7.22], [-3.237, -5.606, 7.22], [-0.27, -4.672, 7.22], [-7.013, -3.737, 7.22], [-5.125, -4.672, 7.056], [-2.158, -3.737, 7.056], [0.809, -2.803, 7.056], [-4.316, -7.475, 7.056], [-1.349, -6.54, 7.056], [1.618, -5.606, 7.056], [-3.506, -10.278, 7.056], [-0.539, -9.343, 7.056], [2.428, -8.409, 7.056], [-5.934, -1.869, 7.056], [-2.967, -0.934, 7.056], [3.237, -11.212, 7.056]]}}], "notes_on_the_results": {"notes": ["the sheet is polar, so its ionisation energy and affinity are those of the side that faces the contact; on the free sheet's far side the vacuum level differs from that side's by −0.74 eV, in r²SCAN", "in the slab's own method the sheet's conduction edge lies at −0.02 eV from the Fermi level, so with 0.1 eV of smearing electrons enter that band and hold the Fermi level there; the electron barrier uses HSE06's edge with its spin–orbit shift, which lies at +0.16 eV from that one", "some of the sheet's atoms lie about a bond's length from the contact's, so mixed states may lie in its gap"]}, "run_times": ["starting structure from the learned potential PET-MAD, 2 runs (156 to 180 atoms): 69 to 109 s each on 16 vCPUs (AMD EPYC).", "r²SCAN+rVV10 relaxation in our DFT code, 2 runs (156 to 180 atoms): 465 to 845 s each on 60 vCPUs (AMD EPYC).", "r²SCAN+rVV10 single point in our DFT code, 2 runs (156 to 180 atoms): 226 to 614 s each on 60 vCPUs (AMD EPYC).", "r²SCAN+rVV10 single points on the whole and its two parts in our DFT code, 2 runs (156 to 180 atoms): 272 to 499 s each on 60 vCPUs (AMD EPYC)."]}